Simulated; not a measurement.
{"film": "amorphous In–Ga–Zn oxide (In:Ga:Zn = 3:2:1)", "defect": "an oxygen vacancy", "method": "Plane-wave PAW DFT in VASP 6.6.1, with the potentials In_d, Ga_d_GW, Zn, O and H, at 450 eV, in a periodic amorphous cell of about 72 metal atoms, made self-consistent at the one k-point (¼, ¼, ¼). Each run begins with a rough one in PBEsol, which in a charged cell gives a BRMIX warning, as it starts from neutral atoms. Every run is a single point at a structure that r²SCAN relaxed in our DFT code, in a cell that a learned potential had quenched. A defect's structure is a minimum from a search about one site. It needn't be the lowest there, nor its charge the stable one. The cell has one defect for about 100 O, and a uniform background cancels any charge. Its O are matched to the perfect film's by the least movement, which also names any vacant site, and a distance from the defect is from the nearest of that site and its H. r²SCAN and LAK are meta-GGAs, and HSE06 is a screened hybrid. A shift is a core electron's binding energy, as XPS sees it, less its element's mean in the perfect cell. An initial-state shift has no hole, and is that of the depth of r²SCAN's 1s level, for the metals too. A shift with the hole comes from the cost in total energy of taking an electron from one atom's O 1s, In 3d, Ga 2p or Zn 2p shell and out of the cell, while the valence electrons relax, without spin, and the atoms and the other core electrons are held. That cost less the 1s level's depth is set against its mean over eight O, or two atoms of that metal, drawn at random from the perfect cell, and the difference is added to the initial-state shift. A defect's cell is aligned with the perfect one on the levels of the half of the atoms that lie furthest from the defect. The atoms described are any hydroxyl's O, the nearest metal to any H on metal and, where electrons are trapped, the nearby metal or pair of metals whose spheres gain most s electrons in r²SCAN. Beside an H, those must also match the metals that hold the electrons in our DFT code. If that leaves no O or no metal, the most changed one is added, which is that within 4 Å whose 1s level the defect moves most, up or down. In, Ga and Zn count as bonded to O within 2.65, 2.35 and 2.5 Å, and to H within 2.45, 2.2 and 2.25, and H to O within 1.3.", "film's_making": "The film is modelled by 8 cubic, periodic and stoichiometric cells of 174 atoms, with no surface and no hydrogen of their own. A learned potential cooled each from a melt, at 10 K/ps from 1,900 to 700 K, at no pressure. r²SCAN relaxed the cells to zero pressure, though a cube keeps a shear stress of about 1 GPa, and aged them: it put a vacancy (neutral, and +2) or a proton at each O, or a hydride beside each metal atom, relaxed, undid that and relaxed again, and kept any form that was over 0.04 eV lower with no O–O or metal–metal bond. A wider search can still find lower ones. A sputtered or ALD film isn't made so, and its structure may differ.", "known_errors": "An initial-state shift can have the wrong sign beside a defect: in our first 450 or so defects, r²SCAN's hole added 0.4 to 1.0 eV at a hydroxyl, and took 0.3 to 1.0 eV from a metal with trapped electrons, 0.2 ± 0.1 from a hydride's metal and 0.1 ± 0.2 from an O beside a vacancy. Beside a charged defect that was alone, with no free carriers, the shifts would be roughly 0.2 eV higher for each positive charge and lower for each negative one, which can be 100% of them, and that isn't added. The few drawn atoms leave the zero of the shifts with a hole unsure by about 0.04 eV, or 8% of a shift of 0.5 eV. In five defects' cells, a cutoff of 600 eV or four k-points moved r²SCAN's shifts by at most 0.01 eV, or 2% of their mean size. Between gases, such shifts were within about 5% of those of PySCF with all electrons, though each metal had only two or three gases. No larger cell was tried, and no second code has repeated a film.", "lab_check": "Against hydroxyls' measured O 1s shifts in eight crystalline hydroxides and oxyhydroxides, r²SCAN's were 14% (0.16 eV) off on average, mostly too small, which passes our bar of 25%. LAK's and HSE06's were 12% off. In amorphous InGaZnO₄, ZnGa₂O₄ and ZnAl₂O₄, seven separations of O 1s from a metal's line, less the same in that metal's own oxide, were 92% (0.23 eV) off in r²SCAN, which misses that bar, though the sources themselves scatter by 0.1 to 0.3 eV. The shifts of metal–metal bonds in GaSe and InSe had the right sign and were 33% too small, but are too few for a test. No shift at a vacancy or a hydride was checked.", "series": "XPS shifts: oxygen vacancies in amorphous In–Ga–Zn oxide (In:Ga:Zn = 3:2:1)", "cell": {"name": "cell 7, site 78", "atoms_with_no_defect": "In36 Ga24 Zn12 O102", "side_Å": 13.07, "film's_density_g/cm³": 6.15}, "charge": "+2", "metals_about_the_vacant_site_in_the_perfect_film": "InGaZn", "atoms_within_4_Å_of_the_defect_or_described_below,_by_their_numbers_in_this_cell,_xyz_in_Å": "the vacant site: 0.00 0.00 0.00; Ga 58: 0.09 -1.36 1.75; O 130: -1.56 -1.83 0.58; O 86: 0.62 -1.89 -1.57; In 18: -1.43 -1.48 -1.47; Zn 67: 1.72 -0.29 -1.88; O 104: 1.73 -0.44 2.09; O 94: -2.14 0.61 -1.63; O 107: -2.46 0.91 1.38; O 158: 0.67 1.12 -2.79; In 1: -0.73 2.35 -1.88; O 111: 0.93 -2.89 1.36; O 139: 2.95 0.98 -1.25; O 82: -1.11 -1.07 3.08; Ga 59: 1.36 -3.19 -0.38; O 165: 0.29 2.27 2.64; O 100: 0.56 3.43 -0.45; Ga 50: -1.59 2.03 2.46; Zn 62: 2.10 1.45 2.53; Zn 71: 2.34 2.71 -0.50; In 28: -2.99 -1.02 1.94; Zn 60: -3.60 1.00 -0.18", "atoms": [{"line": "O 1s of atom 130", "is": "the most changed O within 4 Å", "neighbours_(and_how_many_O_each_metal_has)": "Ga at 2.08 Å (4 O), In at 2.09 Å (5 O), In at 2.14 Å (5 O), In at 2.50 Å (6 O)", "from_the_defect_Å": 2.47, "in_the_perfect_film": "In at 2.02 Å (5 O), In at 2.06 Å (5 O), In at 2.10 Å (6 O)", "moved_from_there_Å": 0.6, "initial-state_shift_in_r²SCAN_eV": 0.93, "of_which_the_change_from_the_perfect_film_eV": 1.11, "shift_with_the_hole_eV": {"r²SCAN": 0.71, "LAK": 0.73, "HSE06": 0.77}}, {"line": "Ga 2p of atom 58", "is": "the most changed metal within 4 Å", "neighbours": "O at 1.80, 1.81, 1.91 and 2.08 Å; nearest metal Ga at 3.08 Å", "from_the_defect_Å": 2.22, "in_the_perfect_film": "O at 1.82, 1.85, 1.87 and 1.87 Å; nearest metal Ga at 3.18 Å", "moved_from_there_Å": 0.61, "initial-state_shift_in_r²SCAN_eV": 0.93, "of_which_the_change_from_the_perfect_film_eV": 1.02, "shift_with_the_hole_eV": {"r²SCAN": 0.85, "LAK": 0.86, "HSE06": 0.94}}], "other_atoms_within_4_Å": {"columns": "the atom (and its neighbours), its distance from the defect in Å, its initial-state shift in r²SCAN, and the change in that from the perfect film, in eV", "rows": ["O 86 (In2GaZn) 2.53 1.33 0.65", "In 18 (5 O) 2.54 0.70 0.56", "Zn 67 (4 O) 2.57 0.60 0.44", "O 104 (Ga2Zn) 2.74 0.52 0.39", "O 94 (In2GaZn) 2.76 0.77 0.31", "O 107 (InGaZn) 2.96 0.28 0.17", "O 158 (In2Zn) 3.08 0.03 0.21", "In 1 (5 O) 3.09 0.49 0.06", "O 111 (Ga2Zn) 3.33 0.34 0.21", "O 139 (In2Zn2) 3.35 -0.28 0.04", "O 82 (In2Ga) 3.44 0.53 0.18", "Ga 59 (4 O) 3.49 0.53 0.28", "O 165 (In2GaZn) 3.50 0.53 0.00", "O 100 (In2Zn2) 3.50 0.45 0.01", "Ga 50 (4 O) 3.56 0.20 -0.07", "Zn 62 (4 O) 3.59 0.36 0.07", "Zn 71 (4 O) 3.62 0.23 -0.03", "In 28 (5 O) 3.71 0.56 0.40", "Zn 60 (4 O) 3.74 0.27 0.15"]}, "initial-state_shifts_in_r²SCAN_of_the_cell's_101_O": {"mean_change_from_the_perfect_film_of_the_11_within_4_Å_eV": 0.3, "greatest_eV": {"here": 1.33, "at_the_same_sites_in_the_perfect_film": 0.69}, "number_over_+0.8_eV": {"here": 2, "at_the_same_sites_in_the_perfect_film": 0}}, "rough_addition_to_the_shifts_beside_the_defect_if_it_were_alone,_with_no_background_or_free_carriers,_as_a_point_charge_in_the_film's_calculated_static_permittivity_eV": 0.36, "mean_seconds_for_one_hole_on_16_vCPUs,_with_the_last_two_starting_from_r²SCAN's_orbitals": {"the start in PBEsol": 340, "r²SCAN": 570, "LAK": 844, "HSE06": 3521}, "run_times": ["r²SCAN ground state, with core levels and field gradients, in VASP, 2 runs (173 to 174 atoms): 614 to 1,096 s each on 16 vCPUs (Intel Xeon).", "single points with a core hole in r²SCAN, then LAK, then HSE06, in VASP, 2 runs (173 atoms): 5,235 to 5,321 s each on 16 vCPUs (Intel Xeon).", "LAK ground state, with core levels and field gradients, in VASP (173 atoms): 658 s on 16 vCPUs (Intel Xeon).", "HSE06 ground state, with core levels and field gradients, in VASP (173 atoms): 3,312 s on 16 vCPUs (Intel Xeon)."]}